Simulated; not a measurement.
{"formula": "RbTl4Cl5", "space_group": "Immm", "property": "effective masses", "method": {"name": "r²SCAN+rVV10 without spin–orbit coupling or phonons, as the bare bands' conductivity masses, averaged over each edge's carriers at 300 K", "program": "The DFT code and BoltzTraP2 26.3.1", "known_error": "Without spin–orbit coupling, masses in compounds of Tl, Pb, Bi, Po or At can be far off, and in our tests on two lead chalcogenides were about four times the measured ones or more."}, "notes": ["A carrier's mass is the harmonic mean over directions.", "The distance to the next band is the least at one k-point, among the states within 0.1 eV of the edge.", "Spin–orbit coupling on its heavy atoms can change the masses markedly.", "Coordinates of k are in the reciprocal axes of the conventional cell.", "The remaining notes are on the crystal's structure and ground state.", "Without spin–orbit coupling, the gap in r²SCAN+rVV10 of a halide of Tl or Pb is typically about 10% too narrow.", "With spin–orbit coupling a gap in r²SCAN+rVV10 is usually too narrow, so it needn't be nearer the real one than the gap without."], "structure": {"cell": {"a": 4.528, "b": 6.393, "c": 22.6}, "sites": [["Rb", "2a", 0, 0, 0], ["Tl", "4i", 0, 0, 0.2016], ["Tl", "4i", 0, 0, 0.3995], ["Cl", "2d", 0.5, 0, 0.5], ["Cl", "4j", 0.5, 0, 0.1026], ["Cl", "4j", 0.5, 0, 0.3013]], "relaxed_in": "r²SCAN+rVV10", "starting_structure": "a calculated one from the Alexandria database"}, "values": {"electron_mass_mₑ": 0.62, "electron_masses_by_direction_mₑ": {"along b": 0.41, "along a": 0.46, "along c": 3.6}, "electron_density_of_states_mass_mₑ": 1.1, "effective_density_of_conduction_states_at_300_K_per_cm3": 2.9e+19, "conduction_bottom_at": "near k = (0, 0.5, 0)", "distance_to_the_next_conduction_band_eV": 0.19, "hole_mass_mₑ": 0.82, "hole_masses_by_direction_mₑ": {"along b": 0.46, "along a": 0.71, "along c": 12}, "hole_density_of_states_mass_mₑ": 1.8, "effective_density_of_valence_states_at_300_K_per_cm3": 5.9e+19, "valence_top_at": "zone-boundary point k = (0.5, 0.5, 0.5)", "distance_to_the_next_valence_band_eV": 0.23}, "ground_state": {"method": "r²SCAN+rVV10", "program": "dft", "energy_above_hull_meV_per_atom": 32, "magnetic_order": "none"}, "run_times": {"this_property": ["r²SCAN+rVV10 single point with band energies, 2 runs (10 atoms, 25 k-points): 6 s (bands at 1 k-point) and 38 s (bands at 40 k-points) on 4 vCPUs (Intel Xeon).", "r²SCAN+rVV10 single point with band energies, 5 runs (10 atoms, 25 k-points): from 7 s (bands at 259 k-points) to 24 s (bands at 320 k-points) on 16 vCPUs, summing to 59 s.", "BoltzTraP2, band interpolation and Boltzmann transport (10 atoms, 4 bands, 551 irreducible k-points): 9 s on 4 vCPUs (Intel Xeon).", "Together these used 19 vCPU-minutes."]}}